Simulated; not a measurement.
{"formula": "MgAl2", "space_group": "P6_3/mmc", "property": "plasma frequency and Fermi velocity", "method": {"name": "r²SCAN", "program": "The DFT code and BoltzTraP2 26.3.1", "known_error": "In our tests on 28 metals, its plasma frequencies missed the measured ones by 13% in the median and were mostly too high, most of all in the magnets Fe and FeSn, at 1.7 and 2.6 times the measured."}, "notes": ["BoltzTraP2 interpolated the bands from 9240 irreducible k-points. The sums over the Fermi surface are at 300 K, without spin–orbit coupling. The plasma frequency is Drude's, unscreened. All electrons are taken to have one mean free path λ, which isn't calculated. Correlations that make electrons heavier are left out."], "values": {"plasma_frequency_eV": 6.8, "rms_fermi_velocity_1e5_m_per_s": 9.88, "resistivity_times_mean_free_path_1e-16_ohm_m2": 11.0, "lowest_plasma_frequency_eV": 6.79, "highest_plasma_frequency_eV": 6.8, "resistivity_times_mean_free_path_along_best_axis_1e-16_ohm_m2": 10.8, "resistivity_times_mean_free_path_along_worst_axis_1e-16_ohm_m2": 11.1}, "structure": {"cell": {"a": 5.412, "c": 8.681}, "sites": [["Mg", "4f", "1/3", "2/3", 0.0652], ["Al", "2a", 0, 0, 0], ["Al", "6h", 0.8294, 0.6588, 0.25]], "relaxed_in": "r²SCAN", "starting_structure": "a calculated one from the Alexandria database"}, "ground_state": {"method": "r²SCAN", "program": "dft", "energy_above_hull_meV_per_atom": 0, "magnetic_order": "none"}, "notes_on_the_results": {"notes": ["The plasma frequency is 6.80 eV in the ab plane and 6.79 along c, with a root mean square of 6.80. On their own k-mesh, these sums have 0.33 states per eV and atom at the Fermi level.", "The resistivity times λ is 11.1 × 10⁻¹⁶ Ω m² in the ab plane and 10.8 along c, with a harmonic mean of 11.0."]}, "run_times": {"this_property": ["r²SCAN single point with band energies (12 atoms, 320 k-points, bands at 48 k-points): 15 s on 4 vCPUs (Intel Xeon).", "r²SCAN single point with band energies, 17 runs (12 atoms, 320 k-points): from 4 s (bands at 95 k-points) to 43 s (bands at 1,848 k-points) on 16 vCPUs, summing to 6.5 min.", "BoltzTraP2, band interpolation and Boltzmann transport, 5 runs (12 atoms, 9 bands): from 14 s (48 irreducible k-points) to 37 s (1,254 irreducible k-points) on 4 vCPUs, summing to 2.0 min.", "BoltzTraP2, band interpolation and Boltzmann transport, 2 runs (12 atoms, 9 bands): 2.4 min (3,472 irreducible k-points) and 18 min (9,240 irreducible k-points) on 32 vCPUs (AMD EPYC).", "Together these used 13 vCPU-hours."]}}